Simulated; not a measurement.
{"formula": "CaEuRh2Sn4", "space_group": "Amm2", "property": "Mössbauer parameters", "of": {"nucleus": "119Sn"}, "method": {"name": "r²SCAN", "program": "dft", "known_error": "In our tests its isomer shifts missed 27 measured ones by 0.12 mm/s on average, and its splittings were typically a quarter off, and too large for tin(II)."}, "notes": ["The parameters are for atoms at rest. Velocities are for the γ ray of 23.87 keV. The splitting has the sign of eQVzz, for the excited level's tabulated quadrupole moment Q of −132 mb (Stone, IAEA, INDC(NDS)-0833, 2021). A site's number counts its element's sites in the structure's order.", "The hyperfine field rests on the calculated magnetic order, leaves out its orbital and dipolar parts, and isn't given as a value. At Sb in Pd₂MnSb it was 15% too large (Phys. Rev. C 13, OSTI 7362589).", "The isomer shift is against CaSnO₃ or SnO₂, from the density at the nucleus by a straight line that is fitted to the measured shifts of 27 sites. How well it ranks similar crystals hasn't been tested.", "Spin–orbit coupling is left out, which can move the gradients at and beside Eu and Sn. In our tests it moved some heavy elements' by next to nothing, and Bi's in Bi₂Se₃ by over half.", "The gradients are those of the magnetic state, whose order, uneven filling of the orbitals or slight distortion can give a site a gradient or an asymmetry that the structure's symmetry forbids.", "The remaining notes are on the crystal's structure and ground state.", "r²SCAN puts Eu's filled 4f levels too high, which narrows the gap of a compound of divalent Eu or closes it, and its volume can be 5% too small.", "r²SCAN can choose the wrong magnetic order in a metal."], "caution": "The crystal's structure or ground state is in some doubt; see the notes after the results.", "values": {"sites": {"Sn1": {"isomer_shift_mm_per_s": 1.88, "quadrupole_splitting_mm_per_s": -1.33, "Vzz_1e21_V_per_m2": 15.8, "asymmetry": 0.29, "Vzz_axis": "along c", "contact_hyperfine_field_T": null}, "Sn2": {"isomer_shift_mm_per_s": 1.84, "quadrupole_splitting_mm_per_s": -1.11, "Vzz_1e21_V_per_m2": 13.1, "asymmetry": 0.37, "Vzz_axis": "at 60° to its shortest bond (to Rh)", "contact_hyperfine_field_T": null}}, "mean_isomer_shift_mm_per_s": 1.86}, "structure": {"cell": {"a": 7.462, "b": 4.388, "c": 11.095}, "sites": [["Ca", "2a", 0, 0, 0], ["Eu", "2b", 0.5, 0, 0.1299], ["Rh", "2a", 0, 0, 0.2747], ["Rh", "2b", 0.5, 0, 0.8552], ["Sn", "4c", 0.201, 0, 0.7134], ["Sn", "4c", 0.2969, 0, 0.4183]], "relaxed_in": "r²SCAN", "starting_structure": "a calculated one from the Open Quantum Materials Database"}, "ground_state": {"method": "r²SCAN", "program": "dft", "energy_above_hull_meV_per_atom": 1, "magnetic_order": "antiferromagnetic", "kind_of_order_is_decided_in_this_method": false}, "notes_on_the_results": {"notes": ["At Sn1 the calculation gives a contact hyperfine field of size 3.1 T.", "At Sn2 the calculation gives a contact hyperfine field of size 0.2 T.", "By Löwdin's projections, Sn1's valence shell holds 1.35 s and 2.71 p electrons, of which the p orbital along the axis of Vzz holds 0.81 electrons, and the two across it 0.95 each on average; Sn2's valence shell holds 1.35 s and 2.73 p electrons, of which the p orbital along the axis of Vzz holds 0.83 electrons, and the two across it 0.95 each on average. These counts move charge from anions to cations, so they compare only between sites with like neighbours, and to about 0.03 electron. In our tests an imbalance of under 0.2 electron followed the gradient poorly. In a few test crystals an s electron was worth about +3.6 mm/s of shift, and a p electron −0.4.", "The remaining notes are on the crystal's structure and ground state.", "The magnetic order is undecided, since the lowest states are too close to rank with confidence."]}, "run_times": {"this_property": ["r²SCAN single point with electric field gradients, 2 runs (16 atoms, spin-polarised): 5.9 min (280 k-points) and 9.3 min (576 k-points) on 16 vCPUs (Intel Xeon).", "r²SCAN single point (16 atoms, 288 k-points, spin-polarised): 6.1 min on 16 vCPUs (Intel Xeon).", "Together these used 5.7 vCPU-hours."]}}